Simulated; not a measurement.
{"formula": "CrCo4Al5", "space_group": "P4/mmm", "property": "magnetic ground state among collinear orders", "method": {"name": "r²SCAN", "program": "dft", "known_error": "On metals of V to Ni other than oxides and halides in our tests, it told rightly whether a magnet has a net moment or is an antiferromagnet in 82 of 96, made strong magnets' net moments 14% too large on average, and gave moments to 13 of 22 that have no magnetic order. Its competing phases and elements may have used any of our builds. Put on one zero, their energies agreed within 0.13 meV per atom in nine of ten, but about one magnetic run in fifty ended in another state."}, "notes": ["The moments are spins alone, and a site's is that within a sphere whose radius is about 0.4 of its atom's shortest bond.", "A label such as Co1 counts that element's sites, in the structure's order.", "r²SCAN puts the magnetic metals Cr, Fe and Co too low in energy beside many of their compounds, so one that has been made can seem unstable, most of all where that element is among its competing phases.", "Plain r²SCAN's moments in the antiferromagnetic metals that we tested were about right where the measured ones are large, but 1 to 2 μB too high where those are about 2 μB or less. Plain r²SCAN also gives moments, small or large, to many metals that have no magnetic order."], "caution": "Some of these results are doubtful; see the notes after them.", "structure": {"cell": {"a": 2.802, "c": 15.37}, "sites": [["Cr", "1a", 0, 0, 0], ["Co", "2g", 0, 0, 0.2161], ["Co", "2g", 0, 0, 0.4058], ["Al", "1d", 0.5, 0.5, 0.5], ["Al", "2h", 0.5, 0.5, 0.1225], ["Al", "2h", 0.5, 0.5, 0.3114]], "relaxed_in": "r²SCAN", "starting_structure": "a calculated one from the Alexandria database"}, "values": {"magnetic_order": "antiferromagnetic", "kind_of_order_is_decided_in_this_method": true, "net_moment_μB_per_formula_unit": 0.0, "site_moments_μB": {"Cr": [3.22, -3.22], "Co1": [0.66, -0.66], "Co2": [0.67, -0.67]}, "list_of_orders": [{"order": "the ground state's order (spins opposed in all of the Cr–Cr pairs at 2.80 Å and none at 15.37 Å)", "energy_meV_per_magnetic_atom": -73}, {"order": "spins opposed in all of the Cr–Cr pairs at 2.80 Å and all at 15.37 Å", "energy_meV_per_magnetic_atom": -44}, {"order": "parallel spins", "energy_meV_per_magnetic_atom": 0}, {"order": "parallel spins on Cr with Co1 opposed", "energy_meV_per_magnetic_atom": 1.0}]}, "ground_state": {"method": "r²SCAN", "program": "dft", "energy_above_hull_meV_per_atom": 23}, "notes_on_the_results": {"notes": ["By their coarse meshes of k-points, the list's energies can be several meV off.", "Spins are opposed in all of the Co1–Co1 pairs at 2.80 Å and in all of the Co2–Co2 pairs at 2.80 Å. The spins form alternating (110) layers, 2.0 Å apart.", "This is the lowest state found from 22 collinear starts. The list's distances and energies, per Cr or Co atom, are from rougher runs with fewer k-points, on one structure close to the final one. With the two compared states relaxed and with the full k-points, this state lies 52 meV per Cr or Co atom below the state whose large Cr spins are parallel. The list leaves out further states, from −22 up."]}}